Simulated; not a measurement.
{"formula": "TlFe2Cl6", "space_group": "C2", "property": "electric field gradients and quadrupole couplings", "method": {"name": "r²SCAN+U+rVV10 (U = 2.5 eV on Fe)", "program": "dft", "known_error": "In our tests on 74 crystals, none a known magnet or with a U, 83 quadrupole couplings lay typically 10% from the measured ones, but small ones can be far off, and in four salts with nearly degenerate d orbitals Fe's Mössbauer splittings were mostly 1.6 to 3 times too large."}, "notes": ["The gradients are for atoms at rest. Vzz is the tensor's principal value of largest size. A coupling is the size of eQVzz/h, for the isotope's tabulated quadrupole moment Q (Stone, IAEA, INDC(NDS)-0833, 2021). A site's number counts its element's sites in the structure's order.", "Spin–orbit coupling is left out, which can move the gradients at and beside Tl. In our tests it moved some heavy elements' by next to nothing, and Bi's in Bi₂Se₃ by over half.", "We haven't compared a gradient at Tl1 and Tl2 with measurement, so the known error doesn't cover it.", "The gradients are those of the magnetic state, whose order, uneven filling of the orbitals or slight distortion can give a site a gradient or an asymmetry that the structure's symmetry forbids. Where it makes a site's atoms differ, the largest is given. An NQR line leaves out the hyperfine field of that order, which would split it.", "The remaining notes are on the crystal's structure and ground state.", "In our tests on five chlorides and bromides, the gap in r²SCAN with a U was up to 1.5 eV too narrow.", "r²SCAN+U+rVV10 can choose the wrong magnetic order, or give one to a crystal that really has none.", "With a U, an order of the d orbitals can distort a crystal far more than it really does."], "caution": "Some of these results are doubtful; see the notes after them.", "values": {"sites": {"Tl1": {"Vzz_1e21_V_per_m2": 5.62, "asymmetry": 0.46}, "Tl2": {"Vzz_1e21_V_per_m2": -10.0, "asymmetry": 0.52}, "Fe1": {"Vzz_1e21_V_per_m2": -3.12, "asymmetry": 0.9}, "Fe2": {"Vzz_1e21_V_per_m2": 12.6, "asymmetry": 0.22}, "Cl1": {"Vzz_1e21_V_per_m2": 9.36, "asymmetry": 0.32, "Vzz_axis": "towards a neighbouring Fe", "isotope": "35Cl", "quadrupole_coupling_size_MHz": 18.5, "highest_NQR_line_MHz": 9.39}, "Cl2": {"Vzz_1e21_V_per_m2": 10.1, "asymmetry": 0.22, "Vzz_axis": "towards a neighbouring Fe", "isotope": "35Cl", "quadrupole_coupling_size_MHz": 19.9, "highest_NQR_line_MHz": 10.0}, "Cl3": {"Vzz_1e21_V_per_m2": 7.26, "asymmetry": 0.37, "Vzz_axis": "towards a neighbouring Fe", "isotope": "35Cl", "quadrupole_coupling_size_MHz": 14.3, "highest_NQR_line_MHz": 7.33}, "Cl4": {"Vzz_1e21_V_per_m2": 9.92, "asymmetry": 0.75, "Vzz_axis": "at 19° to its shortest bond (to Fe)", "isotope": "35Cl", "quadrupole_coupling_size_MHz": 19.6, "highest_NQR_line_MHz": 10.7}, "Cl5": {"Vzz_1e21_V_per_m2": 9.67, "asymmetry": 0.23, "Vzz_axis": "towards a neighbouring Fe", "isotope": "35Cl", "quadrupole_coupling_size_MHz": 19.1, "highest_NQR_line_MHz": 9.63}, "Cl6": {"Vzz_1e21_V_per_m2": 8.43, "asymmetry": 0.88, "Vzz_axis": "at 20° to its shortest bond (to Fe)", "isotope": "35Cl", "quadrupole_coupling_size_MHz": 16.7, "highest_NQR_line_MHz": 9.33}}}, "structure": {"cell": {"a": 12.792, "b": 13.916, "c": 6.065, "beta": 97.38}, "sites": [["Tl", "2a", 0, 0, 0], ["Tl", "2b", 0, 0.2415, 0.5], ["Fe", "4c", 0.1905, 0.6966, 0.9885], ["Fe", "4c", 0.1939, 0.5296, 0.4711], ["Cl", "4c", 0.1007, 0.412, 0.2966], ["Cl", "4c", 0.1194, 0.8225, 0.8192], ["Cl", "4c", 0.1292, 0.0332, 0.482], ["Cl", "4c", 0.1327, 0.5588, 0.8258], ["Cl", "4c", 0.1363, 0.201, 0.9883], ["Cl", "4c", 0.1411, 0.6883, 0.3294]], "relaxed_in": "r²SCAN+U+rVV10 (U = 2.5 eV on Fe)", "starting_structure": "a calculated one from the Open Quantum Materials Database"}, "ground_state": {"method": "r²SCAN+U+rVV10", "program": "dft", "energy_above_hull_meV_per_atom": 98, "magnetic_order": "antiferromagnetic"}, "notes_on_the_results": {"notes": ["By Löwdin's projections, Cl2's p orbital along the axis of Vzz holds 1.71 electrons, and the two across it 1.89 each on average; Cl4's p orbital along the axis of Vzz holds 1.75 electrons, and the two across it 1.89 each on average; Cl5's p orbital along the axis of Vzz holds 1.73 electrons, and the two across it 1.88 each on average. These counts move charge from anions to cations, so they compare only between sites with like neighbours, and to about 0.03 electron. In our tests an imbalance of under 0.2 electron followed the gradient poorly.", "Where the asymmetry is near 1, Vzz's sign and axis say little.", "The remaining notes are on the crystal's structure and ground state.", "The crystal's relaxation began in space group C2/c with 18 atoms in the primitive cell, and didn't keep that symmetry.", "The electrons with a U may settle in several states, and this is the lowest that a search found in this cell."]}, "run_times": {"this_property": ["r²SCAN+U+rVV10 single point with electric field gradients (36 atoms, 40 k-points, spin-polarised): 2.9 min on 16 vCPUs (Intel Xeon).", "r²SCAN+U+rVV10 single point (36 atoms, 40 k-points, spin-polarised): 4.7 min on 16 vCPUs (Intel Xeon).", "Together these used 2.0 vCPU-hours."]}}